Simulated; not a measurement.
{"formula": "CaSnO3", "space_group": "Pnma", "property": "relaxed structure and ground state", "method": {"name": "r²SCANh", "program": "dft", "in_general": "The crystal is relaxed with density functional theory in a plane-wave PAW code, using r²SCANh, a hybrid of r²SCAN with a tenth of exact exchange, with spin. DFT starts from a learned potential's guess (PET-MAD or PET-OMat) where that lies near the starting structure, and from the starting structure too where the guess goes far. A few collinear magnetic orders are tried wherever a moment survives, and the relaxation keeps the starting symmetry unless such an order lowers it. All this is at 0 K, for perfectly ordered crystals, without zero-point energy, spin–orbit coupling, a Hubbard U or long-range dispersion forces. Here r²SCAN relaxes each crystal first and searches its magnetic orders. r²SCANh then relaxes it again on a coarser k-mesh, and its energy is corrected to the usual mesh by the change that r²SCAN shows between the two. That leaves an error of about 2 meV per atom in an insulator, and up to 20 in a metal. Where both functionals give a crystal no moments and a gap of over 0.15 eV, and r²SCAN shows that the coarser mesh displaces its structure, that is corrected in the same way."}, "values": {"volume_Å3_per_atom": 12.26, "density_g_per_cm3": 5.6, "formation_energy_eV_per_atom": -2.499, "band_gap_eV": 4.18, "least_direct_gap_eV": 4.29, "magnetic_order": "none"}, "structure": {"cell": {"a": 5.665, "b": 7.872, "c": 5.499}, "sites": [["Ca", "4c", 0.0526, 0.25, 0.4861], ["Sn", "4a", 0, 0, 0], ["O", "4c", 0.4624, 0.25, 0.6022], ["O", "8d", 0.2018, 0.5536, 0.6985]], "relaxed_in": "r²SCANh", "starting_structure": "a measured one from the Crystallography Open Database", "before_relaxation": {"space_group": "Pnma", "cell": {"a": 5.681, "b": 7.906, "c": 5.532}, "sites": [["Ca", "4c", 0.0509, 0.25, 0.4869], ["Sn", "4a", 0, 0, 0], ["O", "4c", 0.4615, 0.25, 0.5994], ["O", "8d", 0.2019, 0.5514, 0.6992]]}}, "measured": ["Measured at an unlisted temperature: a = 5.681 Å, b = 7.906 Å and c = 5.532 Å (Vegas et al., Acta Crystallographica B, 1986; COD 9015404). The relaxed volume is 1.3% smaller. In the measured cell, the relaxed fractional coordinates put every atom within 0.02 Å of its measured place."], "notes_on_the_results": {"notes": ["Relaxed CaSnO₃: space group Pnma, 20 atoms in the primitive cell, 12.26 Å³ per atom, 5.60 g/cm³", "Neighbours: Ca has 8 O at 2.32 to 2.79 Å [1 more O at 3.28 Å]. Sn has 6 O at 2.06 Å [SnO₆ octahedron]. O1 has 2 Sn at 2.06 Å (146° apart) and 2 Ca at 2.32 and 2.41 Å. O2 has 2 Sn at 2.06 Å (147° apart) and 3 Ca (1 at 2.34, 1 at 2.61 and 1 at 2.79 Å). The shortest Ca–Sn distance is 3.21 Å, Ca–Ca 3.84 Å and Sn–Sn 3.94 Å.", "Formation energy: −2.499 eV per atom, from fcc Ca (space group Fm-3m), grey Sn (space group Fd-3m) and O₂ molecules.", "Magnetism: no moments.", "r²SCAN had relaxed the crystal to 12.37 Å³ per atom.", "Band gap (r²SCANh): 4.18 eV, indirect, from the zone-boundary point k = (0.5, 0, 0.5) to Γ. The least direct gap is 4.29 eV, at Γ. On this structure r²SCAN's gap is 3.35 eV, and its least direct gap is 3.47 eV. Here k is in the reciprocal axes of the conventional cell."]}, "run_times": {"this_calculation": ["r²SCAN single point, 4 runs (20 atoms): from 9 s (18 k-points) to 52 s (150 k-points) on 4 vCPUs, summing to 1.7 min.", "r²SCAN relaxation (20 atoms, 36 k-points, 5 steps): 17 s on 4 vCPUs (Intel Xeon).", "r²SCANh relaxation (20 atoms, 18 k-points, 5 steps): 24 s on 16 vCPUs (AMD EPYC).", "r²SCAN single point with band energies (20 atoms, 36 k-points, bands at 71 k-points): 18 s on 16 vCPUs (Intel Xeon).", "r²SCAN single point with band energies (20 atoms, 36 k-points, bands at 8 k-points): 20 s on 4 vCPUs (Intel Xeon).", "r²SCANh single point with band energies (20 atoms, 24 k-points, bands at 3 k-points): 40 s on 16 vCPUs (Intel Xeon).", "Together these used 31 vCPU-minutes."]}}